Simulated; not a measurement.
{"formula": "Y5Pd2Al4", "space_group": "Pbam", "property": "relaxed structure and formation energy", "method": {"name": "r²SCAN", "program": "dft", "known_error": "On alloys and other crystals with few anions or none in our tests, it missed measured formation enthalpies by 0.05 eV per atom and volumes by 1.5% on average. Its competing phases and elements may have used any of our builds. Put on one zero, their energies agreed within 0.13 meV per atom in nine of ten, but about one magnetic run in fifty ended in another state."}, "notes": ["A learned potential took the relaxation's first steps, and DFT finished it. No distortion of lower symmetry was looked for, except any that an order of spins or orbitals brings, so the crystal may be unstable against one.", "The hull is built from a list of measured and predicted phases of these elements, in the same method. Most of those were relaxed by a learned potential and then loosely by DFT, which in a few left the potential's cell as it was.", "In our tests the cohesive energies of 22 transition metals missed by 0.4 eV per atom on average, and a compound carries its elements' errors in proportion.", "The states at the Fermi level are averaged over about 0.1 eV.", "A label such as Y1 counts that element's sites, in the structure's order.", "The formation energy is relative to hcp Y (ferromagnetic in r²SCAN, unlike the real metal; the moments lower that metal by about 40 meV per Y atom), fcc Pd (ferromagnetic in r²SCAN, unlike the real metal; the moments lower that metal by about 10 meV per Pd atom) and fcc Al.", "Our list of phases has no other structure of this formula, so none was compared."], "values": {"formation_energy_eV_per_atom": -0.659, "energy_above_hull_meV_per_atom": 22, "cohesive_energy_eV_per_atom": 4.58, "band_gap_eV": 0.0, "states_at_fermi_level_per_eV_per_atom": 0.57, "unenhanced_sommerfeld_coefficient_mJ_per_K2_per_mol_of_atoms": 1.34, "density_g_per_cm3": 5.13, "volume_Å3_per_atom": 22.51, "magnetic_order": "none", "dimensions_of_bonding": 3, "is_polar": false, "nearest_neighbours_Å": {"Pd–Al": 2.79, "Y–Pd": 2.84, "Y–Al": 3.15}, "neighbours": {"Y1": "8 Al (4 at 3.15 and 4 at 3.26 Å) and 4 Y (2 at 3.31 and 2 at 3.58 Å) [cuboctahedron]", "Y2": "2 Pd at 2.84 Å (78° apart), 6 Al (2 at 3.15, 2 at 3.24 and 2 at 3.28 Å) and 5 Y at 3.31 to 3.67 Å", "Y3": "4 Pd (2 at 2.87 and 2 at 2.91 Å), 6 Al (2 at 3.18, 2 at 3.23 and 2 at 3.29 Å) and 3 Y (2 at 3.58 and 1 at 3.67 Å)", "Pd": "3 Al (1 at 2.79, 1 at 2.81 and 1 at 3.32 Å) and 6 Y (2 at 2.84, 2 at 2.87 and 2 at 2.91 Å)", "Al1": "2 Pd at 2.79 and 3.32 Å, 1 Al at 3.20 Å and 8 Y at 3.23 to 3.29 Å", "Al2": "1 Pd at 2.81 Å, 8 Y (4 at 3.15, 2 at 3.18 and 2 at 3.28 Å) and 1 Al at 3.20 Å"}, "shortest_distances_of_other_pairs_Å": {"Pd–Pd": 3.58}, "lowest_mixture_of_other_formulas": [{"formula": "YPdAl", "space_group": "Pnma", "share_of_atoms": 0.545, "formation_energy_eV_per_atom": -0.916, "structure_is_from": "the Materials Project"}, {"formula": "Y3Al2", "space_group": "I4/mcm", "share_of_atoms": 0.455, "formation_energy_eV_per_atom": -0.4, "structure_is_by_analogy": true}], "energy_above_that_mixture_meV_per_atom": 22}, "structure": {"cell": {"a": 7.853, "b": 17.602, "c": 3.582}, "sites": [["Y", "2a", 0, 0, 0], ["Y", "4g", 0.1176, 0.4205, 0], ["Y", "4g", 0.2303, 0.218, 0], ["Pd", "4h", 0.0121, 0.3045, 0.5], ["Al", "4h", 0.0774, 0.8491, 0.5], ["Al", "4h", 0.2115, 0.5711, 0.5]], "relaxed_in": "r²SCAN", "before_relaxation": {"source": "a guess, made by putting other elements into another crystal's structure, and relaxing or resizing it with learned potentials", "space_group": "Pbam", "cell": {"a": 7.894, "b": 17.468, "c": 3.601}, "sites": [["Y", "2a", 0, 0, 0], ["Y", "4g", 0.117, 0.4187, 0], ["Y", "4g", 0.2204, 0.2128, 0], ["Pd", "4h", 0.007, 0.303, 0.5], ["Al", "4h", 0.0911, 0.8473, 0.5], ["Al", "4h", 0.2064, 0.5671, 0.5]]}}, "notes_on_the_results": {"notes": ["No lower state came from starting with parallel spins."]}, "run_times": {"relaxation_and_ground_state": ["The learned potential PET-MAD, first guess at the structure, which DFT may not use (22 atoms): 12 s on 4 vCPUs (Intel Xeon).", "r²SCAN single point, 2 runs (22 atoms): 16 s (60 k-points, light settings) and 23 s (20 k-points, spin-polarised) on 4 vCPUs (AMD EPYC).", "r²SCAN single point, 3 runs (22 atoms): from 15 s to 26 s (both of those: 60 k-points, spin-polarised, light settings) on 16 vCPUs (AMD EPYC), summing to 58 s.", "r²SCAN relaxation (22 atoms, 96 k-points, 5 steps): 27 s on 16 vCPUs (AMD EPYC).", "r²SCAN single point with band energies (22 atoms, 96 k-points, bands at 123 k-points): 19 s on 16 vCPUs (AMD EPYC).", "Together these used 31 vCPU-minutes."]}}